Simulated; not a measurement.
{"formula": "C6H4AgN5", "space_group": "P-1", "property": "surface energy and band edges", "of": {"face": "(0 1 1)", "termination": "H, with CH at 0.38 Å, CH at 0.62 Å, C at 0.73 Å and CN at 1.17 Å beneath it as cut"}, "method": {"name": "r²SCAN+rVV10 on a slab, with HSE06 for the band edges that are marked so", "program": "dft", "known_error": "In our tests on ten faces, ionisation energies were on average 0.4 eV off in HSE06 and 0.8 in r²SCAN, and up to 1.1 and 1.7 too low (MgO), and seven faces' affinities 0.3 and 0.4 eV off on average, and up to 0.9 and 1.2; the surface energy is untested."}, "notes": ["Layers, chains or molecules can stay where the learned potential left them, with forces under the limit, so the outer atoms' moves are unsure.", "The cut breaks no bond between nearest neighbours.", "The slab is bare and stoichiometric. A learned potential (PET-OMat) chose its cut and starting positions, from which r²SCAN+rVV10 relaxed it, with its middle held. A reconstruction may have been missed.", "The remaining notes are on the crystal's structure and ground state.", "The gap in r²SCAN+rVV10 is typically 20 to 30% too narrow, by our tests."], "values": {"surface_energy_J_per_m2": 0.13, "cleavage_energy_meV_per_A2": 16.6, "ionisation_energy_eV": 5.4, "electron_affinity_eV": 2.52, "ionisation_energy_hse06_eV": 6.13, "electron_affinity_hse06_eV": 2.12, "gap_at_face_eV": 2.88, "tensile_surface_stress_averaged_over_directions_N_per_m": 0.2, "outer_atoms_move_out_from_slab_middle_A": {"H": 0.07}}, "structure": {"cell": {"a": 6.23, "b": 7.463, "c": 7.937, "alpha": 77.89, "beta": 77.11, "gamma": 67.68}, "sites": [["Ag", "2i", 0.2204, 0.1534, 0.4001], ["C", "2i", 0.008, 0.2815, 0.9505], ["C", "2i", 0.1168, 0.5667, 0.1659], ["C", "2i", 0.12, 0.8022, 0.8978], ["C", "2i", 0.2237, 0.4579, 0.6633], ["C", "2i", 0.2516, 0.2236, 0.9207], ["C", "2i", 0.3616, 0.3111, 0.7734], ["N", "2i", 0.0123, 0.478, 0.3046], ["N", "2i", 0.0296, 0.9153, 0.7568], ["N", "2i", 0.2118, 0.9505, 0.6499], ["N", "2i", 0.3501, 0.7689, 0.8798], ["N", "2i", 0.4024, 0.8628, 0.724], ["H", "2i", 0.3074, 0.5098, 0.1412], ["H", "2i", 0.301, 0.5317, 0.547], ["H", "2i", 0.3521, 0.1131, 1.013], ["H", "2i", 0.4483, 0.7342, 0.2543]], "relaxed_in": "r²SCAN+rVV10", "starting_structure": "a measured one from the Crystallography Open Database", "slab": {"atoms": 96, "thickness_A": 16.5, "surface_cell": {"a": 6.23, "b": 9.69, "gamma": 83.7}}}, "ground_state": {"method": "r²SCAN+rVV10", "program": "dft", "energy_above_hull_meV_per_atom": 303, "magnetic_order": "none"}, "notes_on_the_results": {"notes": ["The remaining notes are on the crystal's structure and ground state.", "Its volume ends 7% smaller than in the measured structure from which it began. The calculation leaves out thermal and zero-point expansion."]}, "run_times": {"this_property": ["The learned potential PET-OMat, first guess at the structure, which DFT may not use (32 atoms): 25 s on 4 vCPUs (AMD EPYC).", "The learned potential PET-OMat, screening and relaxations of candidate slabs, 4 runs: from 4.4 min (at most 128 atoms, 1 face) to 18 min (at most 128 atoms, 16 faces) on 16 vCPUs, summing to 36 min.", "r²SCAN+rVV10 relaxation in a fixed cell, 8 runs (cell with vacuum): from 31 s (64 atoms, 6 k-points, 8 steps) to 98 s (192 atoms, 4 k-points, 9 steps) on 16 vCPUs (AMD EPYC), summing to 9.3 min.", "r²SCAN+rVV10 single point, 15 runs: from 6 s (64 atoms, 4 k-points, cell with vacuum) to 87 s (192 atoms, 8 k-points, cell with vacuum) on 16 vCPUs, summing to 7.5 min.", "r²SCAN+rVV10 single point with band energies, 6 runs: from 5 s (32 atoms, 24 k-points, bands at 1 k-point) to 2.2 min (192 atoms, 8 k-points, bands at 17 k-points, cell with vacuum) on 16 vCPUs (AMD EPYC), summing to 7.3 min.", "HSE06 single point with band energies (32 atoms, 36 k-points, bands at 3 k-points): 33 s on 16 vCPUs (AMD EPYC).", "HSE06 single point, 4 runs (cell with vacuum): from 39 s (64 atoms, 4 k-points) to 2.5 min (128 atoms, 4 k-points) on 16 vCPUs (AMD EPYC), summing to 5.0 min.", "Together these used 18 vCPU-hours.", "These runs were for 4 cuts of its faces together."]}}